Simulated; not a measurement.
{"formula": "LiSrGaN2", "space_group": "C2/m", "property": "relaxed structure and formation energy", "method": {"name": "r²SCAN", "program": "dft", "known_error": "On compounds other than oxides and halides in our tests, it missed measured formation enthalpies by 0.06 eV per atom and volumes by 1.6% on average. Its competing phases and elements may have used any of our builds. Put on one zero, their energies agreed within 0.13 meV per atom in nine of ten, but about one magnetic run in fifty ended in another state."}, "notes": ["A learned potential took the relaxation's first steps, and DFT finished it. No distortion of lower symmetry was looked for, except any that an order of spins or orbitals brings, so the crystal may be unstable against one.", "The hull is built from a list of measured and predicted phases of these elements, in the same method. Most of those were relaxed by a learned potential and then loosely by DFT, which in a few left the potential's cell as it was.", "A label such as Li1 counts that element's sites, in the structure's order.", "The formation energy is relative to bcc Li, fcc Sr (ferromagnetic in r²SCAN, unlike the real metal; the moments lower that metal by about 8 meV per Sr atom), α-Ga and N₂ molecules.", "Our list of phases has no other structure of this formula, so none was compared.", "The gap in r²SCAN is typically 20 to 30% too narrow, by our tests."], "structure": {"cell": {"a": 6.071, "b": 10.126, "c": 12.654, "beta": 91.32}, "sites": [["Li", "4i", 0.0936, 0, 0.4177], ["Li", "8j", 0.1299, 0.1829, 0.1818], ["Sr", "4g", 0, 0.3193, 0], ["Sr", "4h", 0, 0.3338, 0.5], ["Sr", "4i", 0.4469, 0, 0.243], ["Ga", "4i", 0.1081, 0, 0.9115], ["Ga", "8j", 0.1515, 0.1626, 0.6879], ["N", "4i", 0.2181, 0, 0.066], ["N", "4i", 0.2486, 0, 0.6096], ["N", "8j", 0.1733, 0.178, 0.3502], ["N", "8j", 0.2027, 0.1593, 0.8429]], "relaxed_in": "r²SCAN", "before_relaxation": {"source": "a measured one from the Crystallography Open Database", "space_group": "C2/m", "cell": {"a": 6.077, "b": 10.155, "c": 12.641, "beta": 91.37}, "sites": [["Li", "4i", 0.093, 0, 0.4185], ["Li", "8j", 0.1301, 0.1835, 0.1824], ["Sr", "4g", 0, 0.3192, 0], ["Sr", "4h", 0, 0.3341, 0.5], ["Sr", "4i", 0.4474, 0, 0.2434], ["Ga", "4i", 0.1083, 0, 0.9114], ["Ga", "8j", 0.1501, 0.1622, 0.6876], ["N", "4i", 0.2183, 0, 0.0661], ["N", "4i", 0.2473, 0, 0.6092], ["N", "8j", 0.1743, 0.1787, 0.3512], ["N", "8j", 0.2043, 0.1592, 0.8432]]}}, "values": {"formation_energy_eV_per_atom": -0.754, "energy_above_hull_meV_per_atom": 0, "cohesive_energy_eV_per_atom": 3.91, "band_gap_eV": 2.52, "gap_is_direct": true, "least_direct_gap_eV": 2.52, "density_g_per_cm3": 4.93, "volume_Å3_per_atom": 12.96, "magnetic_order": "none", "dimensions_of_bonding": 3, "is_polar": false, "nearest_neighbours_Å": {"Li–N": 1.92, "Ga–N": 1.93, "Sr–N": 2.6}, "neighbours": {"Li1": "4 N (2 at 2.06, 1 at 2.10 and 1 at 2.58 Å), 1 Li at 2.39 Å and 2 Ga at 2.57 Å [LiN₄, with angles of 100, 108, 120 and 122°]", "Li2": "4 N (3 at 1.92 to 2.14 and 1 at 2.43 Å) and 1 Ga at 2.41 Å [LiN₄, with angles of 93 to 126°]", "Sr1": "6 N (2 at 2.65, 2 at 2.66 and 2 at 2.86 Å) and 2 Li at 2.78 Å", "Sr2": "6 N (2 at 2.68, 2 at 2.70 and 2 at 2.71 Å) [SrN₆ octahedron, angles 77 to 108°]", "Sr3": "6 N at 2.60 to 2.90 Å and 2 Li at 2.77 Å [SrN₆ octahedron, uneven bonds, angles 68 to 106°]", "Ga1": "4 N (2 at 1.93, 1 at 2.01 and 1 at 2.05 Å), 2 Li at 2.61 Å and 1 Ga at 2.62 Å [GaN₄ tetrahedron, angles 100 to 114°]", "Ga2": "4 N (1 at 1.98, 1 at 2.00 and 2 at 2.02 Å) and 1 Li at 2.41 Å [GaN₄ tetrahedron, angles 100 to 116°]", "N1": "2 Ga at 2.01 and 2.05 Å (80° apart), 2 Li at 2.43 Å and 3 Sr (1 at 2.61 and 2 at 2.65 Å)", "N2": "2 Ga at 2.02 Å, 2 Li at 2.10 and 2.58 Å and 3 Sr (1 at 2.60 and 2 at 2.68 Å)", "N3 and N4": "2 Ga at 1.93 to 2.02 Å, 2 Li at 1.92 to 2.14 Å and 3 Sr at 2.66 to 2.90 Å"}, "shortest_distances_of_other_pairs_Å": {"Sr–Ga": 3.05, "Sr–Sr": 3.34}, "lowest_mixture_of_other_formulas": [{"formula": "Sr3Ga2N4", "space_group": "Pnna", "share_of_atoms": 0.6, "formation_energy_eV_per_atom": -0.791, "structure_is_from": "the Materials Project"}, {"formula": "Li3GaN2", "space_group": "Ia-3", "share_of_atoms": 0.4, "formation_energy_eV_per_atom": -0.664, "structure_is_from": "the Materials Project"}], "energy_above_that_mixture_meV_per_atom": -13}, "measured": ["Measured at an unlisted temperature: a = 6.077 Å, b = 10.155 Å, c = 12.641 Å and β = 91.37° (Park et al., Journal of Alloys and Compounds 353, 107, 2003; COD 1532052). The relaxed volume is 0.3% smaller. In the measured cell, the relaxed fractional coordinates put every atom within 0.02 Å of its measured place.", "Measured on LiSrGaN2 (monoclinic): density 4.914 g/cm³ (173 K, calculated from X-ray cell).", "Measured: volume 13.00 Å³/atom (diffraction)."], "notes_on_the_results": {"notes": ["Through its 4 N, Li1 shares edges with 1 Li, 3 Sr and 2 Ga, and corners with 2 Li (Li–N–Li 114°), 6 Sr and 4 Ga. Through its 4 N, Li2 shares edges with 3 Sr and 3 Ga, and corners with 4 Li (Li–N–Li 99 to 114°), 6 Sr and 2 Ga. Through its 6 N, Sr1 shares edges with 4 Li, 5 Sr and 2 Ga, and corners with 4 Li, 2 Sr (Sr–N–Sr 155°) and 8 Ga. Through its 6 N, Sr2 shares edges with 2 Li, 5 Sr and 4 Ga, and corners with 8 Li, 2 Sr (Sr–N–Sr 163°) and 4 Ga. Through its 6 N, Sr3 shares edges with 3 Li, 4 Sr and 3 Ga, and corners with 6 Li, 4 Sr (Sr–N–Sr 155 to 163°) and 6 Ga. Through its 4 N, Ga1 shares edges with 2 Li, 3 Sr and 1 Ga, and corners with 4 Li, 6 Sr and 2 Ga (Ga–N–Ga 115°). Through its 4 N, Ga2 shares edges with 3 Li and 3 Sr, and corners with 2 Li, 6 Sr and 4 Ga (Ga–N–Ga 109 to 122°).", "The relaxed crystal is itself among the listed phases, one from the Materials Project, and the Materials Project or the COD lists a sample in its space group.", "No moments survive from a start with parallel spins.", "The band gap is direct, at Γ."]}, "run_times": {"relaxation_and_ground_state": ["r²SCAN single point, 2 runs (30 atoms): 13 s (32 k-points, spin-polarised) and 14 s (96 k-points) on 16 vCPUs (AMD EPYC).", "r²SCAN relaxation (30 atoms, 32 k-points, 6 steps): 12 s on 16 vCPUs (AMD EPYC).", "r²SCAN single point with band energies, 2 runs (30 atoms, 32 k-points): 7 s (bands at 6 k-points) and 19 s (bands at 80 k-points) on 16 vCPUs (AMD EPYC).", "Together these used 17 vCPU-minutes."]}}